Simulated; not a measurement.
{"formula": "Ti2GeSi3", "space_group": "C222_1", "property": "dilute substitutional solute", "of": {"solute": "P"}, "method": {"name": "r²SCAN supercell, relaxed in a fixed cell and corrected for its strain", "program": "dft", "known_error": "In pure non-magnetic metals, plain r²SCAN missed 22 measured heats of solution by 0.13 eV on average and up to 0.5, 32 changes of volume by 0.6 Å³ and up to 3.8, with transition metals' the worst, and 18 bindings with a vacancy by 0.07 eV and up to 0.2, and all three heats at saturation were 0.3 to 0.7 eV too high; no compound was checked."}, "notes": ["One atom of P took the place of one of Ge or Si or Ti in a supercell of 48 atoms that repeats every 9.6 Å, and the atoms were relaxed in the fixed cell. Each of five unlike sites was calculated.", "No site between the atoms was calculated. Each relaxation kept its starting symmetry, so a lower form with less would have been missed. Zero-point motion and the entropy of vibrations are left out.", "An element's sites are numbered in the order in which the structure lists them."], "values": {"replaces": "Ge", "heat_of_solution_from_its_element_eV": -0.73, "chemical_potential_of_the_replaced_atom_for_that_heat_from_its_element_eV": 0.0, "heat_of_solution_at_saturation_eV": 0.35, "change_of_volume_Å3_per_solute_atom": -4.1}, "structure": {"cell": {"a": 4.843, "b": 8.335, "c": 8.581}, "sites": [["Ti", "4a", 0.2472, 0, 0], ["Ti", "4b", 0, 0.751, 0.25], ["Ge", "4b", 0, 0.4146, 0.25], ["Si", "4b", 0, 0.0873, 0.25], ["Si", "8c", 0.244, 0.1638, 0.4968]], "relaxed_in": "r²SCAN", "starting_structure": "an ordered model of a disordered alloy, made by putting other elements into a structure from the Materials Project or the Crystallography Open Database and relaxing it with the learned potential PET-OMat"}, "ground_state": {"method": "r²SCAN", "program": "dft", "energy_above_hull_meV_per_atom": 65, "magnetic_order": "none"}, "notes_on_the_results": {"notes": ["Its heat of solution on Ge is −0.73 eV, counted from black P (space group Cmce; measured enthalpies usually start from red P or else from white P, which lies higher), so dissolving it gives off heat. That is for the growth of the host that favours the solute most, with a chemical potential, counted from the element at 0 K, of 0.00 eV for Ge, in equilibrium with solid TiSi₂ from the Materials Project and solid TiSi from the Materials Project. It would be −0.56 eV on Si1, −0.53 eV on Si2, 2.86 eV on Ti1 and 3.04 eV on Ti2, in the growth that favours each. At saturation the heat on Ge is 0.35 eV, with chemical potentials, counted from the elements at 0 K, of −1.09 eV for P and 0.00 eV for Ge, in equilibrium with elemental Ge, solid TiSi₂ from the Materials Project and solid TiP from the Materials Project. The higher that is, the less dissolves. The host lies 65 meV per atom above its competing phases, which set the chemical potentials. Its own atoms' are on average that much higher, and one element's may be several times that, which would shift the heats.", "Relaxing moves the nearest atoms: 5 Ti by 0.06 Å inwards on average; 5 Si by 0.01 Å outwards on average. By the cell's stress and the host's bulk modulus, each atom of P would shrink the crystal by 4.1 Å³, or 29% of a mean atom's volume. No moment was put on the solute."]}, "run_times": {"this_property": ["Choice of a supercell: 3 s on 16 vCPUs (AMD EPYC).", "r²SCAN single point, 13 runs: from 13 s (12 atoms, 864 k-points) to 3.2 min (48 atoms, 6×6×6 k-mesh) on 16 vCPUs (AMD EPYC), summing to 17 min.", "r²SCAN relaxation in a fixed cell, 10 runs (48 atoms, 3×3×3 k-mesh): from 30 s (4 steps) to 72 s (9 steps) on 16 vCPUs (AMD EPYC), summing to 7.0 min.", "Together these used 6.5 vCPU-hours.", "Its runs, timed or not, include those on the perfect crystal, but not any shared ones behind its elements' energies and its competing phases."]}}